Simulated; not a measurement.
{"formula": "Ba2CrO4", "space_group": "P2_1/m", "property": "electric field gradients and quadrupole couplings", "method": {"name": "r²SCAN+U (U = 1 eV on Cr)", "program": "dft", "known_error": "In our tests on 74 crystals, none a known magnet or with a U, 83 quadrupole couplings lay typically 10% from the measured ones, but small ones can be far off, and in four salts with nearly degenerate d orbitals Fe's Mössbauer splittings were mostly 1.6 to 3 times too large."}, "notes": ["The gradients are for atoms at rest. Vzz is the tensor's principal value of largest size. A coupling is the size of eQVzz/h, for the isotope's tabulated quadrupole moment Q (Stone, IAEA, INDC(NDS)-0833, 2021). A site's number counts its element's sites in the structure's order.", "The gradients are those of the magnetic state, whose order, uneven filling of the orbitals or slight distortion can give a site a gradient or an asymmetry that the structure's symmetry forbids. Where it makes a site's atoms differ, the largest is given. An NQR line leaves out the hyperfine field of that order, which would split it.", "The remaining notes are on the crystal's structure and ground state.", "In our tests on oxides, the gap in r²SCAN with a U missed measured ones by 0.5 eV on average, and was about as often too wide as too narrow.", "r²SCAN+U can choose the wrong magnetic order, or give one to a crystal that really has none."], "caution": "The crystal's structure or ground state is in some doubt; see the notes after the results.", "values": {"sites": {"Ba1": {"Vzz_1e21_V_per_m2": -10.4, "asymmetry": 0.31, "isotope": "137Ba", "quadrupole_coupling_size_MHz": 59.5, "highest_NQR_line_MHz": 30.2}, "Ba2": {"Vzz_1e21_V_per_m2": -15.6, "asymmetry": 0.34, "isotope": "137Ba", "quadrupole_coupling_size_MHz": 89.0, "highest_NQR_line_MHz": 45.4}, "Cr": {"Vzz_1e21_V_per_m2": -3.21, "asymmetry": 0.21, "isotope": "53Cr", "quadrupole_coupling_size_MHz": 11.6, "highest_NQR_line_MHz": 5.87}, "O1": {"Vzz_1e21_V_per_m2": 4.62, "asymmetry": 0.42, "Vzz_axis": "towards a neighbouring Cr", "isotope": "17O", "quadrupole_coupling_size_MHz": 2.86, "highest_NQR_line_MHz": 0.831}, "O2": {"Vzz_1e21_V_per_m2": -3.79, "asymmetry": 0.61, "Vzz_axis": "along c", "isotope": "17O", "quadrupole_coupling_size_MHz": 2.35, "highest_NQR_line_MHz": 0.662}, "O3": {"Vzz_1e21_V_per_m2": 3.69, "asymmetry": 0.59, "Vzz_axis": "at 12° to its shortest bond (to Cr)", "isotope": "17O", "quadrupole_coupling_size_MHz": 2.28, "highest_NQR_line_MHz": 0.646}}}, "structure": {"cell": {"a": 5.534, "b": 5.999, "c": 7.559, "beta": 106.63}, "sites": [["Ba", "2e", 0.1264, 0.25, 0.1155], ["Ba", "2e", 0.7939, 0.25, 0.5021], ["Cr", "2e", 0.3773, 0.25, 0.7445], ["O", "2e", 0.3015, 0.25, 0.4925], ["O", "2e", 0.7078, 0.25, 0.8279], ["O", "4f", 0.2093, 0.0178, 0.7893]], "relaxed_in": "r²SCAN+U (U = 1 eV on Cr)", "starting_structure": "a calculated one from the Alexandria database"}, "ground_state": {"method": "r²SCAN+U", "program": "dft", "energy_above_hull_meV_per_atom": 76, "magnetic_order": "antiferromagnetic", "kind_of_order_is_decided_in_this_method": false}, "notes_on_the_results": {"notes": ["By Löwdin's projections, O1's p orbital along the axis of Vzz holds 1.56 electrons, and the two across it 1.70 each on average; O2's p orbital along the axis of Vzz holds 1.70 electrons, and the two across it 1.61 each on average; O3's p orbital along the axis of Vzz holds 1.55 electrons, and the two across it 1.68 each on average. These counts move charge from anions to cations, so they compare only between sites with like neighbours, and to about 0.03 electron. In our tests an imbalance of under 0.2 electron followed the gradient poorly.", "The remaining notes are on the crystal's structure and ground state.", "The crystal lies 76 meV per atom above another structure of this formula, one from the Materials Project in space group Pnma.", "The magnetic order is undecided, since the lowest states are too close to rank with confidence.", "The gap depends on the order: in r²SCAN+U and on the same k-points, another state, with a net moment of 2.0 μB per formula unit, has a gap that is 0.11 eV narrower.", "The electrons with a U may settle in several states, and this is the lowest that a search found in this cell."]}, "run_times": {"this_property": ["r²SCAN+U single point with electric field gradients (14 atoms, 160 k-points, spin-polarised): 33 s on 16 vCPUs (Intel Xeon).", "r²SCAN+U single point (14 atoms, 160 k-points, spin-polarised): 46 s on 16 vCPUs (Intel Xeon).", "Together these used 21 vCPU-minutes."]}}